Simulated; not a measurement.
{"formula": "Y4PSe2", "space_group": "R-3m", "property": "altermagnetism and spin splitting", "method": {"name": "r²SCAN+rVV10", "program": "dft", "known_error": "Its classing of a given order agreed with a second analysis for all 137 antiferromagnets in our tests, so it is as sure as the calculated order and structure."}, "notes": ["These values belong to the calculated collinear order, which may well not be the real one, and another order would have others.", "The remaining notes are on the crystal's structure and ground state.", "r²SCAN+rVV10 can give a metal moments that are too large, or that the real one lacks, and can choose the wrong order."], "caution": "The crystal's structure or ground state is in some doubt; see the notes after the results.", "values": {"is_altermagnet": false, "largest_spin_moment_within_a_sphere_μB": 0.23}, "structure": {"cell": {"a": 3.947, "c": 39.36}, "sites": [["Y", "6c", 0, 0, 0.1311], ["Y", "6c", 0, 0, 0.2939], ["P", "3a", 0, 0, 0], ["Se", "6c", 0, 0, 0.4191]], "relaxed_in": "r²SCAN+rVV10", "starting_structure": "a calculated one from the Alexandria database"}, "ground_state": {"method": "r²SCAN+rVV10", "program": "dft", "energy_above_hull_meV_per_atom": 19, "magnetic_order": "antiferromagnetic", "kind_of_order_is_decided_in_this_method": false}, "notes_on_the_results": {"notes": ["In the calculated order, spins are parallel out to 9.54 Å, and opposed in 1/7 of the Y1–Y1 pairs at 10.32 Å and in none at 10.44 Å. An element's sites are numbered as they come in the structure. The real crystal's pattern can be another.", "It isn't an altermagnet, since a translation takes one spin's atoms to the other's, which makes the two spins' bands the same at every k-point. None of the orders that were searched is one.", "The remaining notes are on the crystal's structure and ground state.", "The magnetic order is undecided, since the lowest states are too close to rank with confidence."]}}